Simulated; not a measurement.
{"formula": "CrN", "space_group": "Pmmn", "property": "the optical frequencies, with the atoms that move in each", "method": {"name": "lattice dynamics at Γ, starting from the crystal as relaxed in BLYP", "program": "our DFT code", "run_in": "BLYP", "as_run": ["Our DFT code calculated the vibrations at Γ by perturbation theory in BLYP, for the relaxed crystal, in its magnetic order."], "in_general": "The harmonic frequencies at the zone centre of the primitive cell are calculated in the ground state's own method and magnetic order, for a metal or an insulator. They leave out the longitudinal shift, anharmonicity and the rest of the zone, so they can't show that a crystal is stable. Against 15 or more crystals' measurements, r²SCAN's and HSE06's highest frequency was typically 2 or 3% off, more if soft. Our DFT code gives the force constants, or VASP the forces on displaced atoms, from which our own scripts take them. The scripts impose the crystal's symmetry and the acoustic sum rule, and find the modes."}, "notes": ["Our DFT code calculated the vibrations at Γ by perturbation theory in BLYP, for the relaxed crystal, in its magnetic order."], "structure": {"origin_choice": 2, "cell": {"a": 3.026, "b": 4.161, "c": 2.907}, "sites": [["Cr", "2a", 0.25, 0.25, 0.2103], ["N", "2b", 0.25, 0.75, 0.2769]], "relaxed_in": "BLYP", "starting_structure": "a measured one from the Crystallography Open Database"}, "values": {"lowest_optical_vibration_at_Γ_in_cm⁻¹": 124, "highest_vibration_at_Γ_without_the_longitudinal_shift_in_cm⁻¹": 503}, "notes_on_the_results": {"notes": ["Optical vibrations at Γ in cm⁻¹, each with the element that has the largest share of its kinetic energy: 124 (79% N), 196 (100% Cr), 201 (96% Cr), 253 (99% Cr), 292 (79% N), 343 (100% N), 373 (79% N), 422 (96% N), 503 (99% N).", "Each element's frequency in cm⁻¹, if one of its atoms moved in every primitive cell, all in step, with the other atoms held, as a root mean square over sites and directions: Cr 183 and N 349. That leaves out the forces between an atom and its own copies, the nearest 2.9 Å away, so an atom that moved alone could be far faster. The root mean square of all the frequencies at Γ, with the three acoustic ones as zero, is 279 cm⁻¹."]}, "run_times": {"this_calculation": ["Our DFT code, BLYP DFPT Γ-point phonons with their ground state (8 atoms, 1,188 k-points, spin-polarised): 3.0 min on 16 vCPUs (Intel Xeon)."]}}